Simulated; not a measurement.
{"title": "Solution and diffusion of H in amorphous Ti₃₅Si₂₂N₄₃", "host": "amorphous Ti₃₅Si₂₂N₄₃", "guest": "H", "method": "Plane-wave PAW DFT in VASP 6.6.1, as means over periodic cells of 100 to 120 atoms that learned potentials quenched. The learned potential PET-MAD-S 1.6 mapped the guest's sites and hops. r²SCAN chose among them, and relaxed the lowest site and the highest saddle. PBEsol and RPBE are single points on those structures, scaled to their own volumes of the host, and may themselves prefer others. The searches, relaxations and vibrations used 400 eV, the k-point (¼, ¼, ¼), Gaussian smearing of 0.15 eV and, for most elements, cheaper PAW files. The final single points used 500 eV, a shifted 2×2×2 mesh and smearing of 0.1 eV, extrapolated to none, with the files H_GW, N_GW_new, Si, Ti_sv. Atoms were moved without spin. r²SCAN's final run was repeated from starting moments for the glass alone, and for another structure if that or a rough test of its own gained over 0.01 eV. The lower counts, and the other methods have no spin. r²SCAN favours moments, so a few μB in a cell needn't mean that the real glass is magnetic. The potential's own forces on the glass alone were subtracted from it, and we added weak springs against the glass's rearrangements, which it puts too low. Sites and tops were ranked by DFT's single points, less the potential's estimate of their further relaxation, and it also chose the steps of DFT's relaxations. The highest saddle was converged on DFT's forces, has a negative curvature along its mode, and was relaxed to both sides. The energies of the other sites and tops are r²SCAN's single points at structures that the potential relaxed, and so are too high, and can lie over the converged saddle. The chain's neighbours and jumps are all the potential's, and its sample of places is spread evenly over the potential's ranking.", "lab_check": "This sort of case hasn't been checked against measurements. For H in metallic glasses, the same calculation mostly gave barriers that were too high, by 30 to 80%, and too low a D.", "known_errors": "Six cells with H, O or F were repeated in r²SCAN in four ways: on a 3×3×3 mesh, at 600 eV with more exact PAW files, relaxed on the final settings, and in a second program (our DFT code). The activation energy of diffusion moved by at most 0.08 eV or 6%, and the solution energy by at most 0.03 eV or 14% for H, and 0.11 eV or 3% for O and F. The search can err by more. A harder map, from another seed, changed neither energy in three cells with H. In six with O or F it left the solution energy alone, and changed the activation energy by −7 to +3%, or once by −13% through a fall of the glass's own. In three with Cl it moved the solution energy by −0.9 to +0.2 eV (up to 70%), and the activation energy by −8 to +39%. Relaxing four more sites in DFT gave a lower total energy in 2 of 12 cells with O or F, by 8 and 24% of the activation energy, perhaps through falls of the glass's own. No other guest had these tests. They came before a further search, with the guest in each host atom's place, which a cell names if it had it. Between the cells of one glass, the activation energy of diffusion has a standard deviation of about 15%. The solution energy's is 0.06 eV for H in alloys and 0.2 eV in nitrides and carbides (of a typical 0.4 eV), 0.2 to 0.3 eV for N, O and F (about 10%), 0.3 to 0.4 eV for B, C and Cl (35 to 50%), and 0.2, 0.45 and 0.7 eV for He, S and Ar (about 20%). Br's is 0.7 eV, as large as its typical value. A smaller difference between two hosts may be chance.", "the_host": {"cells": "3 periodic cells with no surface, chosen from four or five for a low energy and no strong Bragg peak, though so small a cell can be partly ordered or demixed. Learned potentials quenched them from the melt (NEP89, under 1 GPa, at about 90 K/ps; PET-MAD-S 1.6 at about 200 K/ps), with springs to keep hot anions from pairing. The learned PET-MAD-S 1.6 annealed each briefly and kept whichever of 470 or more local disturbances, swaps of unlike atoms among them, lowered it, and r²SCAN relaxed it to about zero stress, in our DFT code, which also gave its density and modulus. Such a glass can still settle further, and a deposited film can be more porous, less pure or crystalline.", "atoms_in_a_cell": {"N": 50, "Si": 26, "Ti": 40}, "density_g_cm3": 4.0, "rough_bulk_modulus_GPa": 170.0, "N_within_2.2_Å_of_a_Si_by_cell": [2.0, 2.1, 1.8]}, "definitions": "The guest is one added, neutral atom in a cell of fixed size. No atom is taken out, so a slow reaction with the film could end lower. Its solution energy is that of the lowest site found, over the glass and one atom's share of H₂ gas, in the same method. The activation energy of permeation is that of the highest saddle on the lowest chain of hops found that repeats without end, in whichever direction is easiest, from the same zero, and can be negative. That of diffusion is the difference of the two. Both are for a dilute guest that has found the lowest site, with no pores, surfaces or other guests, and none of the three includes vibrations. A chain restores the glass once in each period, so any easier way that leaves it changed, as by trading places with its atoms, is missed. Sites at which the potential shows that the glass has had a fall of its own aren't used. Where DFT still finds that the glass's moves at the site or the saddle lower it without the guest, that energy counts from the lower glass. The guest's own damage can hide such a fall, and none is taken out of the total energies of the chain and the other places. Vibrations are the guest's own, harmonic, with the host held, and at the saddle the two highest count. All three can be real there, since the unstable mode also moves the host. A zero-point term is to be added to its energy. D can be off by several orders of magnitude, and by most when cold. It's the chain's mean squared jump times the quantum harmonic rate from the lowest site over the highest saddle, with no tunnelling, no other sites filled and no other saddles. Its mean over the cells is geometric. A partial volume comes from the rise in pressure and the host's rough bulk modulus, and so does the estimated change at a relaxed volume, which isn't included in any value. Neighbours are at most 15% farther than the nearest atom, or 28% once each distance is divided by the sum of the two covalent radii. atoms_near gives the x, y and z from the guest, in Å, of the atoms within 3.4 Å. Charges are Bader's.", "means_over_the_cells": {"solution_energy_eV": {"r²SCAN": -0.38, "PBEsol": -0.44, "RPBE": -0.18}, "activation_energy_of_permeation_eV": {"r²SCAN": 1.07, "PBEsol": 0.83, "RPBE": 1.17}, "activation_energy_of_diffusion_eV": {"r²SCAN": 1.45, "PBEsol": 1.27, "RPBE": 1.35}, "zero-point_terms_eV": {"r²SCAN": {"solution_energy": 0.07, "activation_energy_of_permeation": -0.01, "activation_energy_of_diffusion": -0.08}}, "log10_of_D_in_m²_per_s": {"25 °C": {"r²SCAN": -29.9, "PBEsol": -26.8, "RPBE": -28.2, "spread": 3.0}, "100 °C": {"r²SCAN": -25.1, "PBEsol": -22.7, "RPBE": -23.7, "spread": 2.4}, "400 °C": {"r²SCAN": -16.6, "PBEsol": -15.3, "RPBE": -15.9, "spread": 1.4}}, "log10_of_the_ideal_gas's_pressure_in_bar_that_half_fills_the_lowest_site": {"25 °C": {"r²SCAN": -5.3, "PBEsol": -7.3, "RPBE": 1.5, "spread": 8.8}, "100 °C": {"r²SCAN": -2.9, "PBEsol": -4.5, "RPBE": 2.6, "spread": 7.0}, "400 °C": {"r²SCAN": 1.5, "PBEsol": 0.6, "RPBE": 4.5, "spread": 3.9}}}, "methods_agree_on_the_sign_of": {"solution_energy": true, "activation_energy_of_permeation": true}, "methods'_spread_as_a_%_of_the_activation_energy_of_diffusion": 12, "by_cell": {"cell 1": {"search": "On the potential, 450 starts, 100 shakes of the lower sites and 294 rough paths gave sites at 157 places over 1 Å apart, and 31 saddles. No saddles were found to join 2 of the paths that were refined, which count by their highest points.", "solution_energy_eV": {"r²SCAN": -0.59, "PBEsol": -0.62, "RPBE": -0.33}, "activation_energy_of_permeation_eV": {"r²SCAN": 1.13, "PBEsol": 0.77, "RPBE": 1.17}, "activation_energy_of_diffusion_eV": {"r²SCAN": 1.71, "PBEsol": 1.38, "RPBE": 1.51}, "r²SCAN": {"lowest_site": {"neighbours_Å": "Ti 1.82, Ti 1.90, Ti 2.07", "charge_e": -0.58, "cell's_moment_μB": {"with_the_guest": 2.11, "glass_alone": 2.04}, "wavenumbers_per_cm": "773, 1112, 1584", "partial_volume_Å³": 1.1, "estimated_change_at_a_relaxed_volume_eV": 0.0, "host's_largest_move_Å": "Ti 0.07", "without_the_guest": "the glass relaxes back", "atoms_near": "Ti 0.56 -1.37 1.05; Ti 1.52 0.66 -0.92; Ti -0.91 -0.94 -1.60; N -0.21 0.89 -2.11; N 2.18 -1.19 -0.29; N -0.31 -2.56 -0.28; N -0.25 2.60 -0.03; N -2.50 -0.77 -0.55; N -1.23 -1.09 2.15; Ti -2.52 0.18 1.40; Si -1.16 2.24 -1.47; Si -1.14 2.30 1.47; Si 2.89 -0.50 1.27; Ti 1.19 -2.47 -1.71; Ti -2.06 -2.48 0.73"}, "highest_saddle": {"neighbours_Å": "N 1.41, Ti 1.82, Ti 2.19", "charge_e": -0.11, "cell's_moment_μB": {"with_the_guest": 2.26, "glass_alone": 2.04}, "wavenumbers_per_cm": "1058i, 698, 1309", "partial_volume_Å³": 0.9, "estimated_change_at_a_relaxed_volume_eV": 0.0, "host's_largest_move_Å": "Ti 0.14", "without_the_guest": "the glass relaxes back", "atoms_near": "N 0.56 1.12 -0.64; Ti 1.53 0.05 0.97; Si 0.13 -1.86 0.07; Ti -0.27 -0.28 -2.15; Si -2.56 -0.32 1.09; Si -2.09 -1.80 -0.61; Ti -0.72 2.42 -1.37; N 0.99 1.65 2.14; Ti 2.32 0.92 -1.71; Si -2.18 2.00 0.71; Ti -0.99 -1.41 2.65; Ti 1.28 2.84 0.56; N 1.01 -0.81 2.91"}, "total_energies_over_the_lowest_site's_on_the_searches'_settings_eV": {"an_even_sample_of_the_places": [["1 Si, 1 Ti", 0.74], ["1 N", 1.0], ["1 Si, 3 Ti", 1.35], ["1 Si, 2 Ti", 1.38], ["1 Si, 3 Ti", 1.5], ["1 Si, 3 Ti", 1.65], ["1 N, 1 Ti", 1.81], ["1 Si, 2 Ti", 2.01], ["1 N, 3 Ti", 2.27], ["1 N, 3 Ti", 2.65]], "one_period_of_the_chain": [{"from": "1 Si, 2 Ti", "site_eV": 0.75, "jump_Å": 1.5, "through": "1 N, 2 Ti", "converged_saddle_eV": 1.66}, {"from": "1 N, 3 Ti", "site_eV": 1.41, "jump_Å": 1.7, "through": "1 N, 2 Ti", "top_eV": 1.56}, {"from": "3 Ti", "site_eV": 0.63, "jump_Å": 1.6, "through": "2 Ti", "top_eV": 0.93}, {"from": "3 Ti", "site_eV": 0.6, "jump_Å": 2.0, "through": "2 Ti", "top_eV": 1.55}, {"from": "2 Ti", "site_eV": 1.31, "jump_Å": 2.2, "through": "1 Si, 1 Ti", "top_eV": 1.63}, {"from": "1 N, 3 Ti", "site_eV": 1.1, "jump_Å": 2.6, "through": "1 N, 2 Ti", "top_eV": 1.45}, {"from": "1 Si, 3 Ti", "site_eV": 1.11, "jump_Å": 2.0, "through": "1 N, 3 Ti", "top_eV": 1.63}, {"from": "1 Si, 3 Ti", "site_eV": 1.52, "jump_Å": 1.3, "through": "1 Si, 3 Ti", "top_eV": 1.58}, {"from": "1 Si, 3 Ti", "site_eV": 1.35, "jump_Å": 2.2, "through": "2 Si, 1 Ti", "top_eV": 1.56}]}}}, "cell 2": {"search": "On the potential, 450 starts, 100 shakes of the lower sites and 183 rough paths gave sites at 149 places over 1 Å apart, and 15 saddles.", "solution_energy_eV": {"r²SCAN": -0.25, "PBEsol": -0.32, "RPBE": -0.06}, "activation_energy_of_permeation_eV": {"r²SCAN": 0.87, "PBEsol": 0.73, "RPBE": 1.04}, "activation_energy_of_diffusion_eV": {"r²SCAN": 1.12, "PBEsol": 1.05, "RPBE": 1.09}, "r²SCAN": {"lowest_site": {"neighbours_Å": "Ti 1.84, Ti 1.84, Ti 1.93", "charge_e": -0.54, "cell's_moment_μB": {"with_the_guest": 2.18, "glass_alone": 1.87}, "wavenumbers_per_cm": "809, 1274, 1536", "partial_volume_Å³": 2.9, "estimated_change_at_a_relaxed_volume_eV": -0.01, "host's_largest_move_Å": "Ti 0.14", "without_the_guest": "the glass relaxes back", "atoms_near": "Ti 0.80 0.98 1.35; Ti 0.30 1.11 -1.44; Ti -0.81 -1.51 -0.89; Si -1.76 1.44 0.34; N 0.59 -0.73 -2.17; N -1.94 0.69 -1.31; N 0.73 -0.91 2.18; N 1.91 1.56 -0.32; N -2.07 -1.71 0.63; N 0.54 -2.83 -0.32; Si -2.47 -0.35 1.57; Ti 1.14 -2.73 1.51; Ti 1.80 -2.25 -1.74"}, "highest_saddle": {"neighbours_Å": "Si 1.89, Ti 2.20, Ti 2.37, Ti 2.49, Ti 2.78", "charge_e": -0.48, "cell's_moment_μB": {"with_the_guest": 2.36, "glass_alone": 1.87}, "wavenumbers_per_cm": "634i, 915, 1039", "partial_volume_Å³": 1.6, "estimated_change_at_a_relaxed_volume_eV": 0.0, "host's_largest_move_Å": "Si 0.49", "without_the_guest": "the glass relaxes back", "atoms_near": "Si 0.28 -0.07 -1.87; Ti -1.95 -0.57 0.84; N -1.73 1.41 0.40; N -0.64 -2.25 0.30; Ti 0.75 -1.42 1.74; N 2.24 -0.77 0.21; Ti -0.26 1.69 1.81; Si -0.65 -2.18 -1.44; N 1.13 0.40 2.44; Ti 2.39 0.98 1.03; N 1.18 2.51 0.60; Si 2.57 0.05 -1.39; Ti -1.42 2.05 -1.57"}, "total_energies_over_the_lowest_site's_on_the_searches'_settings_eV": {"an_even_sample_of_the_places": [["1 Si, 2 Ti", 0.43], ["1 Si, 1 Ti", 0.58], ["1 Si, 1 Ti", 0.68], ["1 N, 1 Ti", 0.87], ["1 N, 1 Ti", 1.06], ["2 Si", 1.58], ["1 N, 2 Ti", 1.24], ["1 N, 2 Ti", 1.42], ["1 N, 1 Ti", 1.75], ["1 N, 3 Ti", 2.13]], "one_period_of_the_chain": [{"from": "1 Si, 1 Ti", "site_eV": 0.58, "jump_Å": 2.1, "through": "1 N, 1 Si, 3 Ti", "converged_saddle_eV": 1.1}, {"from": "3 Ti", "site_eV": 0.34, "jump_Å": 1.3, "through": "3 Ti", "top_eV": 0.37}, {"from": "4 Ti", "site_eV": 0.36, "jump_Å": 0.7, "through": "1 N, 3 Ti", "top_eV": 0.4}, {"from": "1 N, 4 Ti", "site_eV": 0.38, "jump_Å": 1.3, "through": "3 Ti", "top_eV": 0.37}, {"from": "4 Ti", "site_eV": 0.27, "jump_Å": 0.7, "saddle": "none on the potential"}, {"from": "4 Ti", "site_eV": 0.28, "jump_Å": 2.2, "through": "2 Ti", "top_eV": 0.92}, {"from": "3 Ti", "site_eV": 0.65, "jump_Å": 1.9, "through": "1 Si, 2 Ti", "top_eV": 0.95}, {"from": "4 Ti", "site_eV": 0.33, "jump_Å": 1.2, "through": "3 Ti", "top_eV": 0.41}, {"from": "1 N, 4 Ti", "site_eV": 0.35, "jump_Å": 2.2, "through": "1 Si, 2 Ti", "top_eV": 1.14}, {"from": "1 Si, 2 Ti", "site_eV": 1.09, "jump_Å": 1.3, "through": "1 Si, 2 Ti", "top_eV": 1.06}]}}}, "cell 3": {"search": "On the potential, 450 starts, 100 shakes of the lower sites and 312 rough paths gave sites at 121 places over 1 Å apart, and 29 saddles. No saddles were found to join 12 of the paths that were refined, which count by their highest points. Of its 209 minima, 54 weren't used, as the glass there had made a move that, on the potential, also lowers it without the guest.", "solution_energy_eV": {"r²SCAN": -0.31, "PBEsol": -0.38, "RPBE": -0.14}, "activation_energy_of_permeation_eV": {"r²SCAN": 1.21, "PBEsol": 1.0, "RPBE": 1.3}, "activation_energy_of_diffusion_eV": {"r²SCAN": 1.52, "PBEsol": 1.38, "RPBE": 1.45}, "r²SCAN": {"lowest_site": {"neighbours_Å": "Ti 1.89, Ti 1.89", "charge_e": -0.58, "cell's_moment_μB": {"with_the_guest": 0.0, "glass_alone": 0.0}, "wavenumbers_per_cm": "586, 865, 1365", "partial_volume_Å³": 0.4, "estimated_change_at_a_relaxed_volume_eV": 0.0, "host's_largest_move_Å": "Ti 0.27", "without_the_guest": "the glass relaxes back", "atoms_near": "Ti 1.12 -1.36 0.70; Ti -0.66 0.23 -1.76; N -2.20 1.04 -0.95; Si -0.44 -2.39 -1.35; Si 2.17 0.25 -1.75; N 0.84 -1.32 2.59; Ti -2.43 2.05 0.84; Ti 0.75 2.92 -1.33"}, "highest_saddle": {"neighbours_Å": "Si 1.63, Si 1.82", "charge_e": -0.7, "cell's_moment_μB": {"with_the_guest": 0.0, "glass_alone": 0.0}, "wavenumbers_per_cm": "555, 814, 1305", "partial_volume_Å³": -0.2, "estimated_change_at_a_relaxed_volume_eV": 0.0, "host's_largest_move_Å": "Si 0.15", "without_the_guest": "the glass relaxes back", "atoms_near": "Si 1.33 0.18 0.93; Si -0.28 1.80 -0.09; N 0.40 1.57 -1.68; N -1.27 -0.70 2.05; N -2.01 1.90 0.19; Ti -1.50 -2.32 1.00; Si 0.38 -1.08 2.73; N 2.35 1.57 1.50; N -2.29 -2.23 -0.71; Ti -2.42 0.94 2.17"}, "total_energies_over_the_lowest_site's_on_the_searches'_settings_eV": {"an_even_sample_of_the_places": [["1 Si", 0.75], ["2 Ti", 0.69], ["2 Ti", 0.99], ["1 N, 1 Ti", 0.81], ["1 N", 0.82], ["1 Si, 1 Ti", 1.2], ["2 Ti", 1.42], ["1 N, 2 Ti", 1.52], ["1 N, 2 Ti", 1.6], ["1 N, 3 Ti", 1.9]], "one_period_of_the_chain": [{"from": "2 Ti", "site_eV": 0.69, "jump_Å": 3.6, "through": "2 Si", "converged_saddle_eV": 1.5}, {"from": "2 Si", "site_eV": 1.2, "jump_Å": 1.5, "through": "2 Si, 2 Ti", "top_eV": 1.41}, {"from": "1 Si, 1 Ti", "site_eV": 1.2, "jump_Å": 0.5, "through": "1 Si, 2 Ti", "top_eV": 1.27}, {"from": "2 Ti", "site_eV": 1.15, "jump_Å": 2.2, "through": "1 Si, 3 Ti", "top_eV": 1.3}, {"from": "1 Si, 2 Ti", "site_eV": 1.06, "jump_Å": 1.2, "through": "1 Si, 3 Ti", "top_eV": 1.0}, {"from": "1 Si, 2 Ti", "site_eV": 1.0, "jump_Å": 2.1, "through": "1 Si, 3 Ti", "top_eV": 0.99}, {"from": "2 Ti", "site_eV": 0.7, "jump_Å": 2.7, "through": "2 Ti", "rough_path's_top_eV": 0.74}, {"from": "1 Si, 3 Ti", "site_eV": 0.68, "jump_Å": 0.0, "through": "1 Si, 3 Ti", "top_eV": 0.63}, {"from": "1 Si, 3 Ti", "site_eV": 0.53, "jump_Å": 1.2, "through": "2 Ti", "top_eV": 0.58}, {"from": "3 Ti", "site_eV": 0.52, "jump_Å": 2.8, "through": "1 Si, 1 Ti", "rough_path's_top_eV": 0.87}]}}}}, "run_times": ["r²SCAN relaxation of the glass alone, in VASP, 3 runs (116 atoms): 669 to 1,014 s each on 16 vCPUs (AMD EPYC, Intel Xeon).", "a map of the guest's sites and hops on the learned potential PET-MAD-S 1.6, 3 runs (117 atoms): 1,721 to 3,219 s each on 32 vCPUs (AMD EPYC, Intel Xeon).", "r²SCAN single points, relaxations and vibrations at the guest's sites, in VASP, 3 runs (117 atoms): 2,395 to 3,980 s each on 32 vCPUs (AMD EPYC, Intel Xeon).", "final r²SCAN single point without spin, in VASP, 9 runs (116 to 117 atoms): 695 to 1,887 s each on 32 vCPUs (AMD EPYC, Intel Xeon).", "final r²SCAN single point with spin, in VASP, 7 runs (116 to 117 atoms): 1,895 to 4,265 s each on 32 vCPUs (AMD EPYC, Intel Xeon).", "r²SCAN single points with and without spin, in VASP, 6 runs (117 atoms): 612 to 1,015 s each on 16 vCPUs (AMD EPYC, Intel Xeon).", "final PBEsol single point without spin, in VASP, 9 runs (116 to 117 atoms): 246 to 501 s each on 32 vCPUs (AMD EPYC, Intel Xeon).", "final RPBE single point without spin, in VASP, 9 runs (116 to 117 atoms): 384 to 686 s each on 32 vCPUs (AMD EPYC, Intel Xeon).", "r²SCAN relaxation of the glass with its guest taken out, in VASP, 6 runs (116 atoms): 631 to 889 s each on 16 vCPUs (AMD EPYC, Intel Xeon).", "r²SCAN single points, saddles and vibrations along the guest's chains of hops, in VASP, 3 runs (117 atoms): 3,798 to 8,054 s each on 32 vCPUs (AMD EPYC, Intel Xeon).", "r²SCAN single points of the guest's gas or crystal, in VASP (2 atoms): 302 s on 16 vCPUs (AMD EPYC).", "PBEsol single points of the guest's gas or crystal, in VASP (2 atoms): 202 s on 16 vCPUs (AMD EPYC).", "RPBE single points of the guest's gas or crystal, in VASP (2 atoms): 217 s on 16 vCPUs (AMD EPYC)."]}